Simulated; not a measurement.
{"formula": "NbNiP", "space_group": "Pnma", "property": "relaxed structure and formation energy", "method": {"name": "r²SCAN", "program": "dft", "known_error": "On compounds other than oxides and halides in our tests, it missed measured formation enthalpies by 0.06 eV per atom and volumes by 1.6% on average. Its competing phases and elements may have used any of our builds. Put on one zero, their energies agreed within 0.13 meV per atom in nine of ten, but about one magnetic run in fifty ended in another state."}, "notes": ["A learned potential took the relaxation's first steps, and DFT finished it. No distortion of lower symmetry was looked for, except any that an order of spins or orbitals brings, so the crystal may be unstable against one.", "The hull is built from a list of measured and predicted phases of these elements, in the same method. Most of those were relaxed by a learned potential and then loosely by DFT, which in a few left the potential's cell as it was.", "In our tests the cohesive energies of 22 transition metals missed by 0.4 eV per atom on average, and a compound carries its elements' errors in proportion.", "The states at the Fermi level are averaged over about 0.1 eV.", "The formation energy is relative to bcc Nb, ferromagnetic fcc Ni and black P (measured enthalpies usually start from red P or else from white P, which lies higher).", "Our list of phases has no other structure of this formula, so none was compared."], "structure": {"cell": {"a": 6.115, "b": 3.577, "c": 7.057}, "sites": [["Nb", "4c", 0.0209, 0.25, 0.1667], ["Ni", "4c", 0.1508, 0.25, 0.5684], ["P", "4c", 0.2842, 0.25, 0.8791]], "relaxed_in": "r²SCAN", "before_relaxation": {"source": "a calculated one from the Materials Project", "space_group": "Pnma", "cell": {"a": 6.131, "b": 3.589, "c": 7.073}, "sites": [["Nb", "4c", 0.0206, 0.25, 0.1669], ["Ni", "4c", 0.1507, 0.25, 0.5685], ["P", "4c", 0.2851, 0.25, 0.8798]]}}, "values": {"formation_energy_eV_per_atom": -0.912, "energy_above_hull_meV_per_atom": 0, "cohesive_energy_eV_per_atom": 5.74, "band_gap_eV": 0.0, "states_at_fermi_level_per_eV_per_atom": 0.17, "unenhanced_sommerfeld_coefficient_mJ_per_K2_per_mol_of_atoms": 0.41, "density_g_per_cm3": 7.86, "volume_Å3_per_atom": 12.86, "magnetic_order": "none", "dimensions_of_bonding": 3, "is_polar": false, "nearest_neighbours_Å": {"Ni–P": 2.27, "Nb–P": 2.59}, "neighbours": {"Nb": "5 P (1 at 2.59, 2 at 2.60 and 2 at 2.62 Å), 6 Ni at 2.78 to 2.94 Å and 4 Nb (2 at 2.97 and 2 at 3.28 Å) [1 more P at 3.52 Å]", "Ni": "4 P (3 at 2.27 and 1 at 2.34 Å), 2 Ni at 2.74 Å and 6 Nb at 2.78 to 2.94 Å [NiP₄ tetrahedron, angles 101 to 119°]", "P": "4 Ni (3 at 2.27 and 1 at 2.34 Å) and 5 Nb (1 at 2.59, 2 at 2.60 and 2 at 2.62 Å)"}, "lowest_mixture_of_other_formulas": [{"formula": "Nb5Ni4P4", "space_group": "I4/m", "share_of_atoms": 0.677, "formation_energy_eV_per_atom": -0.927, "structure_is_from": "the Materials Project"}, {"formula": "Nb2Ni12P7", "space_group": "P-6", "share_of_atoms": 0.219, "formation_energy_eV_per_atom": -0.646, "structure_is_by_analogy": true}, {"formula": "NbP", "space_group": "I4_1md", "share_of_atoms": 0.104, "formation_energy_eV_per_atom": -1.107, "structure_is_from": "the Materials Project"}], "energy_above_that_mixture_meV_per_atom": -28}, "notes_on_the_results": {"notes": ["Through its 5 P, Nb shares edges with 6 Nb and 6 Ni, and corners with 8 Nb (Nb–P–Nb 136 to 137°) and 8 Ni. Through its 4 P, Ni shares edges with 6 Nb and 2 Ni, and corners with 8 Nb and 8 Ni (Ni–P–Ni 104 to 128°).", "The relaxed crystal is itself among the listed phases, one from the Materials Project, and the Materials Project or the COD lists a sample in its space group.", "No lower state came from starting with parallel spins.", "It has no gap, as the valence and conduction bands overlap, by at least 0.39 eV."]}, "run_times": {"relaxation_and_ground_state": ["r²SCAN single point, 5 runs (12 atoms): from 11 s (224 k-points, spin-polarised, light settings) to 27 s (588 k-points) on 4 vCPUs, summing to 90 s.", "r²SCAN relaxation (12 atoms, 240 k-points, 6 steps): 16 s on 4 vCPUs (AMD EPYC 9R45).", "r²SCAN single point with band energies, 3 runs (12 atoms, 320 k-points): from 16 s (bands at 33 k-points) to 80 s (bands at 256 k-points) on 4 vCPUs, summing to 2.1 min.", "r²SCAN single point with band energies (12 atoms, 320 k-points, bands at 765 k-points): 15 s on 16 vCPUs (AMD EPYC).", "Together these used 19 vCPU-minutes."]}}